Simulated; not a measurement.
{"formula": "Y5IrAu4", "space_group": "P4/mmm", "property": "Bader charges", "method": {"name": "r²SCAN, with Bader's analysis of the density", "program": "our DFT code", "known_error": "In our tests on over 100 crystals, our DFT code's and VASP's mean charges of an element differed by 0.01 e in the median, and by about 0.3 e at most, in perchlorates, where our DFT code's match a calculation with all the electrons."}, "notes": ["Sites are numbered by element in the order of the structure's list, and are given only where an element's atoms differ by 0.05 e or more.", "A Bader charge is not an oxidation state: in a salt it's usually smaller, and in an alloy it also counts how the atoms share the space.", "Our own script averages the atoms' charges, and gives any maximum of the density on a bond between two like atoms of a non-metal or metalloid to those atoms.", "Electrons between the atoms, as in an electride, count as an atom's unless the density has a maximum there.", "The values leave out spin–orbit coupling."], "values": {"mean_charges_e": {"Y": 1.73, "Ir": -1.94, "Au": -1.67}, "charges_of_unlike_sites_e": {"Au1": -1.72, "Au2": -1.63}, "mean_basin_volumes_Å3": {"Y": 15.2, "Ir": 28.7, "Au": 29.8}}, "structure": {"cell": {"a": 3.533, "c": 17.939}, "sites": [["Y", "1a", 0, 0, 0], ["Y", "2g", 0, 0, 0.2039], ["Y", "2g", 0, 0, 0.4082], ["Ir", "1d", 0.5, 0.5, 0.5], ["Au", "2h", 0.5, 0.5, 0.1007], ["Au", "2h", 0.5, 0.5, 0.3044]], "relaxed_in": "r²SCAN", "starting_structure": "a calculated one from the Alexandria database"}, "ground_state": {"method": "r²SCAN", "program": "our DFT code", "energy_above_hull_meV_per_atom": 35, "magnetic_order": "none"}, "run_times": {"this_property": ["Our DFT code, r²SCAN single point with Bader charges (10 atoms, 392 k-points): 25 s on 4 vCPUs (AMD EPYC)."]}}